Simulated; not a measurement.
{"formula": "Y2MgRh5B2", "space_group": "P4/mbm", "property": "orbital make-up of the electronic states", "method": {"name": "r²SCAN, with Löwdin's projections of the states", "program": "our DFT code", "known_error": "In our tests on 61 crystals, our DFT code and VASP agreed within 0.05 eV on a centre and 1 point on a share nine times in ten, but another choice of orbitals often changes a share by 10 to 60% of itself, and typically moves a centre by 0.1 eV, or by 0.3 for an early metal's d and 0.7 for a metal's p."}, "notes": ["Our DFT code projects the states on free atoms' orbitals, made orthogonal by Löwdin's method, and our own script averages over energy, so counts and shares are approximate.", "A shell's centre is the mean energy of the middle 80% of its filled states, over all its element's atoms, and its marks are the means around their 10% and 90% points. Its count includes its share of the bonds, so a formally empty shell has one too.", "Energies are from the Fermi level, and states are counted down to −12 eV, or −17 for Y 4d and B 2p. A shell may have gaps between its marks, so its centre is a mean and needn't be a level. Weight in a distant band can pull a mark far out, and the centre too.", "Densities of states are of both spins, and are converged to about 5%, except beside narrow peaks and in dips. Those at the Fermi level are averaged over about 0.1 eV, so beside a steep edge they take in its tail.", "The rest of the states lies in shells that aren't named, such as most elements' outer s, or in no orbital, as between the atoms. Most metals' empty p shells aren't projected on, so their neighbours' counts and shares take in part of that weight.", "The d shell of Y is wide enough to take in part of the neighbours' states, so its weight in the filled states and at the Fermi level can be too high."], "values": {"filled_shells": {"Y 4d": {"electrons_per_atom": 2.1, "centre_eV": -2.94, "lower_mark_eV": -6.0, "upper_mark_eV": -0.6}, "Rh 4d": {"electrons_per_atom": 8.3, "centre_eV": -2.74, "lower_mark_eV": -4.9, "upper_mark_eV": -1.2}, "B 2p": {"electrons_per_atom": 2.4, "centre_eV": -4.06, "lower_mark_eV": -5.7, "upper_mark_eV": -1.0}}, "states_at_the_fermi_level_per_eV_per_atom": 0.38, "mean_states_per_eV_per_atom_in_ranges_from_the_fermi_level": {"−1.5 to 0 eV": 0.65, "−0.3 to 0 eV": 0.46, "0 to 0.3 eV": 0.32, "0 to 1.5 eV": 0.32}, "shares_at_the_fermi_level_percent": {"Rh 4d": 48, "Y 4d": 18, "B 2p": 13, "the rest": 22}, "states_at_the_fermi_level_per_eV_per_atom_of_its_element": {"Y 4d": 0.33, "Rh 4d": 0.36, "B 2p": 0.24}}, "structure": {"cell": {"a": 9.601, "c": 3.154}, "sites": [["Y", "4g", 0.1762, 0.6762, 0], ["Mg", "2a", 0, 0, 0], ["Rh", "2c", 0, 0.5, 0.5], ["Rh", "8j", 0.07, 0.2252, 0.5], ["B", "4g", 0.3773, 0.8773, 0]], "relaxed_in": "r²SCAN", "starting_structure": "a calculated one from the Alexandria database"}, "ground_state": {"method": "r²SCAN", "program": "our DFT code", "energy_above_hull_meV_per_atom": 0, "magnetic_order": "none"}, "notes_on_the_results": {"notes": ["Within 1.5 eV of the Fermi level the density of states, per eV and atom and averaged over about 0.1 eV, is highest (1.64) at the lower end of that range. Within 1.5 eV of the Fermi level it is lowest (0.19) at +0.55 eV."]}, "run_times": {"this_property": ["Our DFT code, r²SCAN single point with density of states (20 atoms, 176 k-points, 1,029-point k-mesh for the density of states): 24 s on 16 vCPUs (AMD EPYC)."]}}